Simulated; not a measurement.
{"formula": "YMnFeO5", "space_group": "Pbam", "property": "band gap", "method": {"name": "HSE06, without phonons or spin–orbit coupling", "program": "dft", "known_error": "In our tests on 44 magnetic insulators of 3d metals, HSE06 missed the measured gap, mostly an edge of absorption, by 0.7 eV on average, and was usually too wide."}, "notes": ["The least direct gap is taken within one spin.", "HSE06's band edges were sought on its k-mesh, at points where the ground state's bands lie at or near their edges, and where its own levels pointed to a narrower gap. So a place that symmetry doesn't fix is usually taken from those bands, and is only rough.", "Coordinates of k are in the reciprocal axes of the conventional cell.", "The remaining notes are on the crystal's structure and ground state.", "r²SCAN+U can choose the wrong magnetic order, or give one to a crystal that really has none."], "values": {"band_gap_eV": 2.41, "gap_type": "between opposite spins", "valence_top_at": "zone-boundary point k = (0, 0, 0.5)", "conduction_bottom_at": "near k = (0.48, 0.03, 0.5)", "least_direct_gap_eV": 3.1, "least_direct_gap_at": "Γ", "sizes_of_the_largest_moments_within_atomic_spheres_μB": {"Fe": 3.88, "Mn": 2.57, "O": 0.22}}, "structure": {"cell": {"a": 7.28, "b": 8.53, "c": 5.704}, "sites": [["Y", "4g", 0.1333, 0.3312, 0], ["Mn", "4e", 0, 0, 0.2502], ["Fe", "4h", 0.1092, 0.6465, 0.5], ["O", "4f", 0, 0.5, 0.2656], ["O", "4g", 0.1602, 0.0575, 0], ["O", "4h", 0.1495, 0.0686, 0.5], ["O", "8i", 0.1049, 0.7977, 0.2409]], "relaxed_in": "r²SCAN+U (U = 1.7 eV on Mn and 2.5 eV on Fe)", "starting_structure": "a calculated one from the Materials Project"}, "ground_state": {"method": "r²SCAN+U", "program": "dft", "energy_above_hull_meV_per_atom": 0, "band_gap_eV": 1.39, "magnetic_order": "ferrimagnetic"}, "notes_on_the_results": {"notes": ["The valence top is in the majority spin, and the conduction bottom in the other."]}, "run_times": {"this_property": ["HSE06 single point with band energies (32 atoms, 24 k-points, bands at 7 k-points, spin-polarised): 89 s on 16 vCPUs (AMD EPYC)."]}}